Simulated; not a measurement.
{"formula": "Y5Te2", "space_group": "C2/c", "property": "Bader charges", "method": {"name": "r²SCAN+rVV10, with Bader's analysis of the density", "program": "our DFT code", "known_error": "In our tests on over 100 crystals, our DFT code's and VASP's mean charges of an element differed by 0.01 e in the median, and by about 0.3 e at most, in perchlorates, where our DFT code's match a calculation with all the electrons."}, "notes": ["Sites are numbered by element in the order of the structure's list, and are given only where an element's atoms differ by 0.05 e or more.", "A Bader charge is not an oxidation state: in a salt it's usually smaller, and in an alloy it also counts how the atoms share the space.", "Our own script averages the atoms' charges, and gives any maximum of the density on a bond between two like atoms of a non-metal or metalloid to those atoms.", "Electrons between the atoms, as in an electride, count as an atom's unless the density has a maximum there.", "The values leave out spin–orbit coupling."], "values": {"mean_charges_e": {"Y": 0.75, "Te": -1.87}, "charges_of_unlike_sites_e": {"Y1": 0.7, "Y2": 0.69, "Y3": 0.83}, "mean_basin_volumes_Å3": {"Y": 26.6, "Te": 41.0}}, "structure": {"cell": {"a": 16.874, "b": 6.982, "c": 7.328, "beta": 95.68}, "sites": [["Y", "4e", 0, 0.1366, 0.25], ["Y", "8f", 0.0987, 0.4301, 0.936], ["Y", "8f", 0.224, 0.1327, 0.2873], ["Te", "8f", 0.1097, 0.1678, 0.6027]], "relaxed_in": "r²SCAN+rVV10", "starting_structure": "a calculated one from the Alexandria database"}, "ground_state": {"method": "r²SCAN+rVV10", "program": "our DFT code", "energy_above_hull_meV_per_atom": 99, "magnetic_order": "none"}, "run_times": {"this_property": ["Our DFT code, r²SCAN+rVV10 single point with Bader charges (14 atoms, 216 k-points): 32 s on 16 vCPUs (Intel Xeon)."]}}